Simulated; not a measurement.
{"formula": "Cs3RhO3", "space_group": "Cmcm", "property": "lattice thermal conductivity", "of": {"temperature_K": 300}, "method": {"name": "the phonons' Boltzmann equation with three-phonon, four-phonon and isotope scattering, and wave-like tunnelling between branches, on forces from r²SCAN+rVV10", "program": "The DFT code, phono3py 4.13 and FourPhonon 1.3, with our own scripts for the force constants", "known_error": "In our tests near 300 K, some in PBEsol, crystals that were too anharmonic for this method or had imaginary modes came out at 0.3 to 4 times the measured value."}, "notes": ["The crystal is taken as perfectly ordered, and any mixing of its elements on one kind of site, as in a solid solution, would usually lower the conductivity, and greatly if their masses differ widely.", "An element's sites are numbered in the order in which the structure lists them.", "Wavevectors q are in the reciprocal axes of the conventional cell. After ≡ comes the shortest equivalent one."], "caution": "Some of these results are doubtful; see the notes after them.", "values": {"conductivity_W_per_m_K": null}, "structure": {"cell": {"a": 9.601, "b": 11.923, "c": 6.056}, "sites": [["Cs", "4c", 0, 0.11, 0.25], ["Cs", "8g", 0.1953, 0.3868, 0.25], ["Rh", "4c", 0, 0.7079, 0.25], ["O", "4c", 0, 0.8626, 0.25], ["O", "8g", 0.1688, 0.636, 0.25]], "relaxed_in": "r²SCAN+rVV10", "starting_structure": "a calculated one from the Alexandria database"}, "ground_state": {"method": "r²SCAN+rVV10", "program": "dft", "energy_above_hull_meV_per_atom": 16, "magnetic_order": "none"}, "notes_on_the_results": {"notes": ["The conductivity isn't settled, since at 300 K the calculated widths of its phonons are on average 8.6% of their frequencies, and we trust this perturbation theory only up to 8%. Without four-phonon scattering, whose calculated rates are unsure once they are so high, the mean width would be 5.3%. The fitted force constants give no imaginary phonon.", "The solution itself came to 0.69 W/(m K), as a mean over directions. That and the figures below may be far off, and count as no values. In our tests, crystals that were too anharmonic mostly came out at 0.4 to 0.9 times their measured conductivities, but CuI at 4 times. The force constants were fitted to the forces in 100 randomly displaced supercells, with Born charges found by perturbation theory with r²SCAN.", "By direction, the solution came to 0.61 W/(m K) along a, 0.61 along b and 0.86 along c.", "The heat capacity is 1.48 MJ/(m³ K). In displacements as large as classical thermal motion's, the cubic forces are 24% of the harmonic ones. The strongest bonds set that figure, which says little of a loosely held atom. Over all the modes, most of which carry little heat, the phonons' widths are on average 8.6% of their frequencies, and would be 5.3% without four-phonon scattering. Four-phonon collisions make 32% of the scattering of those that carry the heat.", "Half of the heat is carried by phonons below 45 cm⁻¹, and nine tenths below 192, in a spectrum that reaches 719 and whose widest gap runs from 293 to 658. Half is carried by free paths of over 3.6 nm, in modes that hold 3.5% of the heat capacity. Half is carried by phonons that are faster than 1.3 km/s, and half by those that live longer than 2.5 ps. These medians follow whichever modes still carry the heat, so more scattering can raise them.", "By frequency, in steps of 50 cm⁻¹ from zero, the shares of the heat are 59, 25, 3, 5, 1 and 3%, with 5% above 300. By branch, counted from the lowest at each wavevector, the first 6 carry 16, 13, 8, 5, 4 and 10%, and the other 36 together 43%.", "These are the 8 modes with the largest shares of the heat on this mesh of 630 wavevectors, each with its number of equivalent wavevectors, its frequency, speed and lifetime, and their joint share: branch 2 at q = (0, 1/5, 0), ×2, 7 cm⁻¹, 1.3 km/s, 160 ps, 3.5%; branch 1 at q = (0, 0, 1/9), ×2, 7 cm⁻¹, 1.1 km/s, 120 ps, 2.4%; branch 1 at q = (1/7, 1/5, 0), ×4, 9 cm⁻¹, 1.2 km/s, 66 ps, 2.3%; branch 3 at q = (0, 0, 1/9), ×2, 22 cm⁻¹, 3.5 km/s, 8.0 ps, 1.5%; branch 6 at q = (1/7, 1/5, 2/9), ×8, 44 cm⁻¹, 2.6 km/s, 5.8 ps, 1.4%; branch 2 at q = (0, 0, 1/9), ×2, 8 cm⁻¹, 1.3 km/s, 49 ps, 1.3%; branch 1 at q = (2/7, 1/5, 0), ×4, 14 cm⁻¹, 1.2 km/s, 45 ps, 1.2%; branch 2 at q = (1/7, 0, 0), ×2, 6 cm⁻¹, 1.1 km/s, 80 ps, 1.2%. The modes nearest Γ also stand for the longer waves that the mesh misses, so their shares, and those of the lowest frequencies, depend on the mesh. The four-phonon rates are sampled at random, so the lifetime and share of a mode that is scattered mostly that way can be far off.", "It would be 67% higher without four-phonon scattering, the same with one isotope of each element, and the same by relaxation times, which treat every collision as resisting the flow. The rise without four-phonon scattering is more than those collisions' share suggests, partly since it rests on modes with little other scattering, which are sampled coarsely. Tunnelling between modes gives 25% of it, or 0.18 W/(m K), which is left out of the shares of the heat above. Our own correction for the longest sound waves, which phono3py's mesh samples poorly, gives 6% of the conductivity. In grains of 100 nm, whose walls scatter every phonon, it is 0.63 W/(m K), or 91% as much. That includes 0.18 W/(m K) of tunnelling, which was calculated again with the walls' scattering added to the modes' widths. Of the heat in those grains, tunnelling aside, half is carried below 48 cm⁻¹ and nine tenths below 197, and the lowest three branches carry 31%. With tunnelling, the conductivity within such a grain is 0.57 W/(m K) along a, 0.54 along b and 0.78 along c. Tunnelling isn't calculated again for the mean values without four-phonon scattering and with one isotope of each element, but is held at 0.18 W/(m K).", "By the fitted force constants, the lowest optical mode at Γ is 25 cm⁻¹, with 94% of its kinetic energy on Cs (50% on Cs1 and 44% on Cs2); and the lowest mode of the waves that double the cell, at the zone-boundary point q = (1, 0, 0) ≡ (0, 1, 0), is 9 cm⁻¹, moving the atoms mostly along a, with 52% of its kinetic energy on Cs (50% on Cs2), 30% on Rh and 18% on O (17% on O2). Under 40 cm⁻¹ the fit can be off by tens of cm⁻¹, and can hide a weak instability. A mode can be low because its atoms are heavy, so these shares needn't show which atom is held most loosely.", "At 300 K its phonons are strongly damped. Heat then also shifts their frequencies, which is left out, and can change the value by a third or more.", "In its harmonic spectrum, by frozen waves, a mode at Γ or on the zone's boundary is too soft, beside the calculation's noise, to be sure of its frequency or that it's real.", "The remaining notes are on the crystal's structure and ground state.", "The crystal's relaxation began in space group P2_1/m with 14 atoms in the primitive cell, and ended within 0.03 Å of the higher symmetry of space group Cmcm.", "In our tests on compounds of Rh, Ir, Pd, Pt or Au with oxygen or a halogen, so narrow a gap in r²SCAN+rVV10 was typically 45 to 65% narrower than HSE06's, which may itself be too wide."]}, "run_times": {"this_property": ["Drawing of randomly displaced supercells: 2 s on 4 vCPUs (AMD EPYC).", "r²SCAN+rVV10 single point, 104 runs: from 10 s (42 atoms, 2×2×2 k-mesh) to 72 s (70 atoms, 2×2×2 k-mesh) on 16 vCPUs (Intel Xeon), summing to 49 min.", "r²SCAN DFPT permittivity and Born charges with their ground state (14 atoms, 64 k-points, further k-points of its own for the field's response): 29 s on 16 vCPUs (Intel Xeon).", "phono3py and FourPhonon, phonon Boltzmann transport with three-phonon scattering and randomly sampled four-phonon processes, after a fit of force constants to given forces (14 atoms, 630 three-phonon q-points): 5.3 min on 16 vCPUs (AMD EPYC).", "Together these used 15 vCPU-hours."]}}